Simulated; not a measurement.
{"formula": "K2F13", "space_group": "P-1", "property": "refractive index and optical absorption", "method": {"name": "r²SCAN by independent particles, moved to HSE06's gap, without excitons, local fields, phonons or spin–orbit coupling", "program": "dft", "known_error": "We have no test on magnets, and in our tests on 54 other crystals with direct gaps over 1.2 eV, it missed the refractive index measured below the gap by 3% on average."}, "notes": ["In a magnet one shift for all transitions is crude, and those within an ion's own shell, which colour many such crystals, are missing.", "The onsets share the error of HSE06's gap. We have no test on such magnets, and in our tests on 44 magnetic insulators of 3d metals HSE06 missed the measured gap by 0.7 eV on average.", "Coordinates of k are in the reciprocal axes of the conventional cell.", "The remaining notes are on the crystal's structure and ground state.", "DFT overbinds the F₃⁻ ion. In our test of the free ion, F⁻ and F₂ bind by 1.03 eV in CCSD(T), but by 1.76 in r²SCAN and 1.24 in HSE06. So a crystal that holds it can seem more stable than it is, by about that difference for each ion. In our tests on three salts of Br₃⁻ and I₃⁻, which are measured from the solid halogens, r²SCAN and HSE06 differed by under 0.1 eV, against 0.6 to 0.7 for those of F₃⁻.", "Where the moments lie on non-metals, the gap in r²SCAN can be far narrower than a hybrid functional's.", "r²SCAN can choose the wrong magnetic order, or give one to a crystal that really has none."], "caution": "The crystal's structure or ground state is in some doubt; see the notes after the results.", "values": {"refractive_index_at_long_wavelengths": 1.53, "electronic_permittivity": 2.36, "refractive_index_at_589_nm": 1.58, "refractive_index_at_589_nm_by_polarisation": {"nearly perpendicular to the ab plane": 1.36, "at 44° from a": 1.44, "at 39° from b": 1.89}, "birefringence_at_long_wavelengths": 0.458, "birefringence_at_589_nm": 0.524, "abbe_number": 16, "onset_of_direct_absorption_at_1_per_μm_eV": 4.14, "onset_above_band_gap_eV": 0.25, "onset_of_direct_absorption_at_10_per_μm_eV": 4.96, "direct_absorption_at_589_nm_per_μm": 0, "efficiency_of_an_ideal_solar_cell_0.5_μm_thick_by_direct_absorption_percent": 0.0}, "structure": {"cell": {"a": 4.652, "b": 6.354, "c": 8.203, "alpha": 83.25, "beta": 89.2, "gamma": 94.51}, "sites": [["K", "2i", 0.341, 0.9659, 0.2594], ["F", "1a", 0, 0, 0], ["F", "2i", 0.1544, 0.9633, 0.5753], ["F", "2i", 0.1543, 0.4482, 0.2313], ["F", "2i", 0.2284, 0.3154, 0.5904], ["F", "2i", 0.2577, 0.5414, 0.5895], ["F", "2i", 0.2626, 0.8352, 0.9633], ["F", "2i", 0.3849, 0.4063, 0.1303]], "relaxed_in": "r²SCAN", "starting_structure": "a calculated one from the Alexandria database"}, "ground_state": {"method": "r²SCAN", "program": "dft", "energy_above_hull_meV_per_atom": 50, "magnetic_order": "ferromagnetic", "kind_of_order_is_decided_in_this_method": false}, "notes_on_the_results": {"notes": ["Every transition is moved up by 1.91 eV, which makes the least direct gap 3.98 eV, as in HSE06. The band gap in HSE06 is 3.89 eV, and without phonons nothing is absorbed between the two.", "The transition across r²SCAN's least direct gap, at the zone-boundary point k = (0, 0.5, 0.5), is forbidden or nearly so: its Kane energy 2|p|²/m is under 0.01 eV. The first transition at that point whose mean Kane energy is 1 eV or more lies 1.04 eV higher.", "Some polarisation reaches 1 per μm at 4.10 eV, and at 4.93 eV all of them do, a spread of 0.83 eV. The first polarisation lies at 33° from c and the last at 49° from a, 70° apart. In between, the strongest absorption falls back to 0.20 per μm, at 4.72 eV.", "Up to 11 eV, the mean ε₂, smoothed by 0.1 eV, has peaks of 9.9 at 5.1 eV, 2.7 at 5.8 eV and 0.27 at 9.9 eV.", "The remaining notes are on the crystal's structure and ground state.", "The crystal's relaxation moved far from the starting structure.", "Another structure of this formula, one from Alexandria in space group P-1 too but with its atoms arranged differently, lies 5 meV per atom below the crystal.", "The magnetic order is undecided, since the lowest states are too close to rank with confidence."]}, "run_times": {"this_property": ["HSE06 single point with band energies (15 atoms, 36 k-points, bands at 4 k-points, spin-polarised): 48 s on 16 vCPUs (Intel Xeon).", "r²SCAN single point with independent-particle optics (15 atoms, 168 k-points, 84-point k-mesh for the optics, 105 bands, k·p interpolation between the k-points, spin-polarised): 64 s on 16 vCPUs (Intel Xeon).", "r²SCAN single point with independent-particle optics (15 atoms, 168 k-points, 1 k-point for the optics, 23 empty bands, spin-polarised): 53 s on 16 vCPUs (Intel Xeon).", "Together these used 44 vCPU-minutes."]}}